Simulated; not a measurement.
{"material": "amorphous In₀.₇Si₀.₃O₁N₀.₄₃ on Ge", "family": "amorphous insulators on silicon, germanium and other cubic channels", "design": {"channel": "Ge", "host": "In", "guest": "Si", "share": 0.3, "nitrogen": 0.3}, "what": "one cell of amorphous In₀.₇Si₀.₃O₁N₀.₄₃", "formula": "In35N21O51Si15", "method": "Quenched from the melt with the learned potential PET-MAD, which also gave the vibrations, and relaxed with its cell in r²SCAN (our DFT code). The gap with vibrations is from one snapshot, so its difference from the gap at rest is noisy. A gap is at Γ. It passes over one filled level for every 20 anions, and up to as many empty ones that are spread over fewer than ten atoms. The optical permittivity is from r²SCAN in VASP.", "check_against_measurements": {"summary": "This method failed its check, against internal photoemission from one group on 12 channels and photoemission from seven groups on silicon. Between channels, a change in the insulator's conduction edge over the channel's valence edge was 0.68 eV off (root mean square), where 0.5 was allowed and predicting no change gives 0.70. A change of insulator was 0.69 eV off for electrons, against 0.64, and 0.87 for holes, against 0.92. Without silica, both were about twice as far off as predicting no change. Against internal photoemission, the conduction edges of insulators other than silica lay 0.5 eV too low on silicon, on average, and 0.5 eV too high on germanium. Barriers for holes were 0.7 eV too high on average, and Al₂O₃'s and HfO₂'s on silicon 0.9 to 2.3 eV too high. Nine of the alloy channels weren't compared, SiGe among them. The channel's gap, which the barrier for electrons subtracts, is unchecked, as are the density, the permittivity and the bonds.", "properties": {}}, "caveats": ["By our own rule, a cell is partly crystallised if its cations' strongest Bragg peak is over half a perfect crystal's. Glassy ones have 0.15 to 0.4 of it, and some lie between.", "The hybrid's gaps of these glasses can miss those of real films by about 2 eV either way. Silica's is 9.9 eV against a measured 8.9 (Afanas'ev and Stesmans, 2000)."], "quench_ps": 14.1, "partly_crystallised": false, "density_g_cm3": 5.453, "optical_permittivity_zz": 4.438, "gap_ev": {"r2scan": 1.471, "hse06": 2.288, "dielectric_dependent_pbe0": 2.811, "dielectric_dependent_pbe0_with_vibrations": 2.718}, "cations": {"In": {"anions_around": 4.943, "median_bond_angstrom": 2.18}, "Si": {"anions_around": 4.067, "median_bond_angstrom": 1.664}}, "largest_force_left_ev_angstrom": 0.034, "structure_from_learned_potential": {"lattice_angstrom": [[12.007, 0.0, 0.0], [0.0, 12.007, 0.0], [0.0, 0.0, 12.007]], "sites_fractional": [["O", 0.8648, 0.1175, 0.4211], ["O", 0.4871, 0.8636, 0.3613], ["O", 0.8841, 0.3364, 0.4448], ["O", 0.9295, 0.2304, 0.2457], ["In", 0.6434, 0.4826, 0.7337], ["O", 0.3152, 0.7039, 0.4433], ["In", 0.2725, 0.6755, 0.2771], ["O", 0.6126, 0.6599, 0.8065], ["In", 0.491, 0.8195, 0.1967], ["N", 0.8572, 0.7782, 0.1729], ["O", 0.4069, 0.9804, 0.1559], ["O", 0.0896, 0.9222, 0.0351], ["In", 0.1467, 0.7025, 0.525], ["N", 0.2556, 0.3451, 0.6369], ["In", 0.2673, 0.2324, 0.7855], ["O", 0.2159, 0.1092, 0.6646], ["In", 0.926, 0.3725, 0.1387], ["In", 0.3693, 0.6264, 0.0356], ["In", 0.7888, 0.6157, 0.2039], ["In", 0.5582, 0.1615, 0.7924], ["Si", 0.7583, 0.1025, 0.9665], ["Si", 0.1914, 0.4099, 0.2646], ["Si", 0.97, 0.3337, 0.6699], ["In", 0.1638, 0.969, 0.4182], ["O", 0.5534, 0.9908, 0.5508], ["In", 0.5988, 0.7703, 0.6719], ["Si", 0.763, 0.2309, 0.7428], ["O", 0.2051, 0.0889, 0.1439], ["In", 0.0973, 0.1799, 0.2471], ["O", 0.4325, 0.2688, 0.8117], ["O", 0.6666, 0.318, 0.7925], ["In", 0.0033, 0.7756, 0.2724], ["O", 0.7293, 0.2732, 0.3162], ["N", 0.1641, 0.546, 0.2288], ["Si", 0.8544, 0.2347, 0.3587], ["O", 0.0243, 0.2148, 0.6296], ["In", 0.5398, 0.032, 0.3791], ["In", 0.2633, 0.1869, 0.5073], ["N", 0.6012, 0.8583, 0.0635], ["N", 0.6295, 0.0701, 0.9187], ["O", 0.157, 0.8747, 0.7947], ["O", 0.7449, 0.6194, 0.3869], ["In", 0.673, 0.7588, 0.94], ["In", 0.1245, 0.3988, 0.9518], ["N", 0.0096, 0.4993, 0.0367], ["O", 0.7513, 0.1896, 0.0723], ["O", 0.2572, 0.2941, 0.9482], ["N", 0.6854, 0.1374, 0.6699], ["O", 0.3098, 0.3377, 0.2557], ["O", 0.2134, 0.5542, 0.0104], ["N", 0.1928, 0.868, 0.5663], ["In", 0.9511, 0.8212, 0.0182], ["Si", 0.3882, 0.3798, 0.5924], ["O", 0.5754, 0.4582, 0.3233], ["O", 0.2269, 0.5726, 0.6093], ["O", 0.8249, 0.9892, 0.0158], ["N", 0.0079, 0.7633, 0.6522], ["O", 0.6885, 0.4938, 0.553], ["N", 0.7062, 0.9942, 0.3121], ["Si", 0.9694, 0.2173, 0.8841], ["Si", 0.1119, 0.581, 0.0985], ["In", 0.8614, 0.5423, 0.9506], ["Si", 0.808, 0.9956, 0.4074], ["N", 0.08, 0.136, 0.8345], ["Si", 0.5416, 0.5067, 0.1969], ["O", 0.5478, 0.3915, 0.1217], ["In", 0.3354, 0.8481, 0.7968], ["O", 0.354, 0.6965, 0.87], ["O", 0.0706, 0.7089, 0.108], ["N", 0.3494, 0.9971, 0.8865], ["O", 0.9956, 0.2599, 0.0077], ["N", 0.8366, 0.1717, 0.8568], ["N", 0.765, 0.7072, 0.6015], ["O", 0.7703, 0.9629, 0.5367], ["Si", 0.0962, 0.8755, 0.6732], ["O", 0.8112, 0.5203, 0.7869], ["In", 0.3503, 0.5411, 0.8009], ["In", 0.7441, 0.9201, 0.1606], ["In", 0.7403, 0.4339, 0.3887], ["In", 0.4301, 0.334, 0.9843], ["O", 0.4686, 0.186, 0.0586], ["N", 0.0319, 0.4465, 0.6122], ["O", 0.5678, 0.6788, 0.5181], ["In", 0.452, 0.3358, 0.3633], ["In", 0.0018, 0.4754, 0.4293], ["N", 0.8472, 0.7232, 0.9131], ["In", 0.4124, 0.6071, 0.5467], ["O", 0.9938, 0.3342, 0.8082], ["O", 0.0064, 0.665, 0.4243], ["In", 0.8916, 0.7937, 0.5209], ["O", 0.1471, 0.3956, 0.3915], ["O", 0.8379, 0.311, 0.6636], ["O", 0.0248, 0.9928, 0.6599], ["In", 0.2305, 0.9058, 0.1476], ["Si", 0.6933, 0.6248, 0.511], ["O", 0.4206, 0.785, 0.6522], ["In", 0.36, 0.1491, 0.1927], ["O", 0.1827, 0.4773, 0.7942], ["N", 0.1625, 0.8391, 0.3001], ["Si", 0.669, 0.0062, 0.623], ["O", 0.662, 0.9158, 0.7247], ["O", 0.1129, 0.339, 0.1772], ["Si", 0.081, 0.1111, 0.6929], ["O", 0.8887, 0.4865, 0.2862], ["In", 0.3829, 0.874, 0.5045], ["O", 0.9107, 0.9026, 0.3909], ["O", 0.3427, 0.0303, 0.4422], ["O", 0.6176, 0.6151, 0.1661], ["In", 0.1754, 0.0148, 0.9208], ["N", 0.4599, 0.4805, 0.6743], ["N", 0.3368, 0.761, 0.1381], ["In", 0.8738, 0.6798, 0.7408], ["In", 0.4902, 0.0046, 0.9988], ["O", 0.44, 0.4971, 0.9412], ["O", 0.4315, 0.2603, 0.5397], ["O", 0.4142, 0.5512, 0.1987], ["Si", 0.1662, 0.4586, 0.658], ["O", 0.7855, 0.4741, 0.0886], ["N", 0.1283, 0.1364, 0.4099], ["N", 0.5007, 0.1829, 0.2951], ["O", 0.3814, 0.4515, 0.4728], ["In", 0.621, 0.2336, 0.1696]]}, "structure_after_r2scan": {"lattice_angstrom": [[12.015, 0.257, -0.456], [0.257, 11.946, 0.194], [-0.456, 0.194, 11.801]], "sites_fractional": [["O", 0.877, 0.1177, 0.4271], ["O", 0.5494, 0.8318, 0.3347], ["O", 0.8943, 0.3355, 0.4438], ["O", 0.9239, 0.2277, 0.2423], ["In", 0.6624, 0.4732, 0.7233], ["O", 0.3331, 0.6893, 0.4398], ["In", 0.271, 0.665, 0.2703], ["O", 0.6094, 0.6303, 0.7915], ["In", 0.5123, 0.7816, 0.1703], ["N", 0.8533, 0.7757, 0.1664], ["O", 0.4297, 0.9978, 0.1702], ["O", 0.0629, 0.9354, 0.0674], ["In", 0.1597, 0.7178, 0.5124], ["N", 0.2466, 0.3405, 0.665], ["In", 0.271, 0.194, 0.8193], ["O", 0.2064, 0.1011, 0.6683], ["In", 0.9208, 0.3744, 0.1294], ["In", 0.3334, 0.6543, 0.0184], ["In", 0.7779, 0.6204, 0.1997], ["In", 0.5501, 0.1646, 0.751], ["Si", 0.7487, 0.1152, 0.9565], ["Si", 0.1861, 0.3994, 0.2745], ["Si", 0.9673, 0.337, 0.6716], ["In", 0.195, 0.972, 0.4605], ["O", 0.5672, 0.9727, 0.5296], ["In", 0.6135, 0.7616, 0.6755], ["Si", 0.7647, 0.2226, 0.7288], ["O", 0.2125, 0.0843, 0.1433], ["In", 0.0881, 0.1644, 0.2307], ["O", 0.4239, 0.2857, 0.8057], ["O", 0.6634, 0.3057, 0.7724], ["In", 0.0066, 0.7861, 0.2687], ["O", 0.7319, 0.2769, 0.3146], ["N", 0.1539, 0.5384, 0.2415], ["Si", 0.861, 0.2359, 0.3587], ["O", 0.0251, 0.2166, 0.6312], ["In", 0.5401, 0.0109, 0.3419], ["In", 0.1841, 0.2459, 0.5229], ["N", 0.5993, 0.8712, 0.0479], ["N", 0.6228, 0.0668, 0.8938], ["O", 0.1369, 0.8671, 0.8231], ["O", 0.736, 0.6187, 0.3801], ["In", 0.7001, 0.8842, 0.9029], ["In", 0.1224, 0.4208, 0.9304], ["N", 0.9988, 0.5006, 0.0301], ["O", 0.7315, 0.2007, 0.0573], ["O", 0.2548, 0.3025, 0.9587], ["N", 0.6958, 0.1291, 0.6498], ["O", 0.3081, 0.333, 0.2689], ["O", 0.1992, 0.5583, 0.0212], ["N", 0.1983, 0.8635, 0.6088], ["In", 0.9508, 0.8232, 0.0126], ["Si", 0.3934, 0.3458, 0.657], ["O", 0.56, 0.4526, 0.3394], ["O", 0.2203, 0.5624, 0.5838], ["O", 0.8096, 0.992, 0.0088], ["N", 0.0049, 0.7607, 0.6492], ["O", 0.6953, 0.4914, 0.5484], ["N", 0.7121, 0.0231, 0.2934], ["Si", 0.971, 0.2103, 0.8929], ["Si", 0.0982, 0.5756, 0.1052], ["In", 0.84, 0.5736, 0.9531], ["Si", 0.8149, 0.0034, 0.3983], ["N", 0.0791, 0.1264, 0.8465], ["Si", 0.5227, 0.5031, 0.2072], ["O", 0.5396, 0.3931, 0.1295], ["In", 0.3194, 0.8806, 0.7606], ["O", 0.3608, 0.7355, 0.8625], ["O", 0.0655, 0.7075, 0.1122], ["N", 0.3306, 0.0181, 0.8839], ["O", 0.9879, 0.2418, 0.0227], ["N", 0.8366, 0.1699, 0.8548], ["N", 0.7608, 0.7077, 0.5906], ["O", 0.7813, 0.9563, 0.525], ["Si", 0.0829, 0.8685, 0.692], ["O", 0.8258, 0.5224, 0.7865], ["In", 0.4377, 0.5997, 0.7968], ["In", 0.7394, 0.9169, 0.1634], ["In", 0.7395, 0.4335, 0.3869], ["In", 0.4239, 0.3561, 0.9771], ["O", 0.4672, 0.196, 0.0501], ["N", 0.0283, 0.4458, 0.6111], ["O", 0.5554, 0.6637, 0.5155], ["In", 0.4574, 0.3108, 0.3933], ["In", 0.0002, 0.4859, 0.4282], ["N", 0.8377, 0.7502, 0.8939], ["In", 0.4082, 0.5582, 0.5326], ["O", 0.9942, 0.3292, 0.8141], ["O", 0.0029, 0.6685, 0.422], ["In", 0.8872, 0.7854, 0.5068], ["O", 0.1431, 0.3854, 0.4032], ["O", 0.8357, 0.3121, 0.6596], ["O", 0.0153, 0.992, 0.6642], ["In", 0.274, 0.9226, 0.22], ["Si", 0.6867, 0.6241, 0.503], ["O", 0.4427, 0.8043, 0.6535], ["In", 0.3574, 0.1737, 0.1814], ["O", 0.1684, 0.5109, 0.7921], ["N", 0.1633, 0.8294, 0.3362], ["Si", 0.682, 0.9989, 0.6065], ["O", 0.6883, 0.9085, 0.7184], ["O", 0.1042, 0.3332, 0.1869], ["Si", 0.0775, 0.1037, 0.7036], ["O", 0.8829, 0.4872, 0.2824], ["In", 0.4482, 0.8243, 0.4734], ["O", 0.9096, 0.9033, 0.3782], ["O", 0.3563, 0.9582, 0.3899], ["O", 0.5981, 0.6126, 0.1789], ["In", 0.1664, 0.9936, 0.9537], ["N", 0.4679, 0.4704, 0.6848], ["N", 0.3348, 0.7738, 0.1457], ["In", 0.885, 0.6783, 0.7355], ["In", 0.4832, 0.0183, 0.9983], ["O", 0.4288, 0.524, 0.953], ["O", 0.4509, 0.2293, 0.6093], ["O", 0.3962, 0.5525, 0.1995], ["Si", 0.1646, 0.468, 0.665], ["O", 0.7724, 0.4862, 0.0795], ["N", 0.1524, 0.1311, 0.3997], ["N", 0.502, 0.1817, 0.2986], ["O", 0.3723, 0.3949, 0.5034], ["In", 0.619, 0.2281, 0.1765]]}, "run_times": ["r²SCAN and HSE06 on the channel's crystal in our DFT code (8 atoms): 44 s on 16 vCPUs (Intel Xeon).", "melt, quench and vibrations of the glass with PET-MAD, 6 runs (122 atoms): 1,439 to 3,955 s each on 4 vCPUs (AMD EPYC, Intel Xeon).", "r²SCAN relaxation of the glass in our DFT code, 6 runs (122 atoms): 338 to 1,231 s each on 16 vCPUs (Intel Xeon).", "levels of the glass in our DFT code, once with HSE06 and twice with dielectric-dependent PBE0, 5 runs (122 atoms): 363 to 895 s each on 16 vCPUs (AMD EPYC, Intel Xeon).", "melt and quench of the insulator on the channel with PET-MAD, 10 runs (248 atoms): 619 to 1,505 s each on 16 vCPUs (AMD EPYC, Intel Xeon).", "r²SCAN relaxation of the stack in our DFT code, 10 runs (248 atoms): 288 to 809 s each on 16 vCPUs (AMD EPYC, Intel Xeon)."]}